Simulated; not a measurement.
{"material": "amorphous SiO₂/largely crystalline HfO₂ with an oxide layer of 75% Ba and 25% B", "family": "dipole layers between amorphous silica and largely crystalline hafnia", "design": {"dopant": "B", "codopant": "Ba", "share": 75}, "added_cations_1e14_per_cm2": {"B": 1.81, "Ba": 5.44}, "method": "Learned potentials made this structure. NEP89 quenched the two films, and PET-MAD relaxed them, and then, with every mass set to 25 u, melted the middle of the stack at 5000 K, held it at 3200 K for 4.5 ps, cooled it to 1400 K in 9 ps and then to 100 K, and relaxed it. r²SCAN at 500 eV (PAW, Γ point, dipole correction) then relaxed it for up to 12 steps, towards 0.12 eV/Å. Atoms tagged 0 stayed where the potentials put them, and those tagged 2 moved as one body. The undoped stacks' and crystalline oxides' values were calculated beforehand in the DFT code, with the same PAW files. A threshold shift is the vacuum step of a blank, which is the same stack with a layer of HfO₂, less this stack's.", "check_against_measurements": "This method missed its check: for six elements, differences between mean shifts were 0.32 V off, where 0.25 was allowed and predicting no change gives 0.44. That supports a large change's direction, and not its size. The other quantities are unchecked. No measured shift was compared for B. No measured shift was compared for Ba.", "limits": "There is no silicon channel, gate metal or fixed charge, and the layer was put at the interface by hand. The potentials have no explicit long-range electrostatics. PET-MAD's energies favour large dipoles more than r²SCAN's do, so it probably exaggerates differences between layers. The slab's free faces can set its gap. The melt's height is fixed by an assumed volume for each oxide, which the added thickness mostly repeats.", "note": "This is one small glass. Its step scatters from glass to glass by 0.6 to 1.2 V, depending on the layer, so only the mean of many is a prediction. A state's shares are as the DFT code divides it among the atoms, and another division would give other shares.", "zero_of_the_shifts": "The blank only adds HfO₂ to HfO₂, which should shift nothing, yet its vacuum step lies 0.26 ± 0.05 V from that of the stack with no layer, for an unknown cause. So the zero of these shifts is unsure by about that much, and those from the blank were mostly more negative than the measured ones.", "threshold_shift_of_all_cells_V": {"mean": -1.201, "standard_error": 0.093, "cells": 127, "mean_from_the_stack_with_no_layer": -0.94}, "r2SCAN": {"vacuum_step_hafnia_less_silica_eV": -1.056, "slab_gap_eV": 4.241, "highest_filled_state_shares": {"Si": 0.04, "O": 0.93, "Hf": 0.01, "Ba": 0.03, "B": 0.0}, "lowest_empty_state_shares": {"Si": 0.0, "O": 0.4, "Hf": 0.6, "Ba": 0.0, "B": 0.0}, "threshold_shift_V": -0.192, "largest_force_left_eV_per_angstrom": 0.085, "dopants": {"B": {"effective_coordination_number": 2.76, "oxygen_bond_angstrom": 1.362, "share_of_its_oxygens_on_Si": 0.2, "share_of_its_oxygens_on_Hf": 0.4}, "Ba": {"effective_coordination_number": 5.65, "oxygen_bond_angstrom": 2.7, "share_of_its_oxygens_on_Si": 0.54, "share_of_its_oxygens_on_Hf": 0.42}}, "Si_O_Si_bridges": 44, "oxygens_on_one_Si": 8, "O_O_bonds": 0}, "structure_from_the_learned_potentials": {"cell_angstrom": [10.5, 10.5, 29.0], "elements": "Si O O O O O O Si O Si O O Si O Si Si O O O O O O O Si O Si Si Si O Si O O Si O Si O O O Si Si O O O O O O Si Si O O O O O O Si Si O O O O O Si Si O O O O Si O Si O Si Hf O O Hf O O Hf Hf Hf O O Hf O O Hf O O O O O O Hf Hf O O Hf O O O O O O O O Hf O O Hf O O Hf Hf O O Hf O O O O O O Hf O Hf O O O Hf O O O Hf Hf Hf Hf O O O O O Hf Hf O O Ba O O Ba Ba Ba O Ba O Ba O O B O B", "tags": "11101010101011101001100101010110001111101001011000011100110100110100000121111222111222112121221211121112111222122122121122212111121221212121222211111111111111111", "positions_angstrom": [[4.466, 4.834, 12.635], [3.026, 8.56, 11.756], [0.405, 6.02, 13.431], [4.388, 4.452, 5.969], [1.661, 6.446, 11.031], [7.135, 4.186, 5.902], [2.171, 2.113, 11.741], [8.097, 5.47, 6.277], [6.958, 2.541, 12.187], [2.338, 1.19, 5.713], [6.498, 1.348, 9.657], [5.652, 2.505, 7.346], [5.438, 7.465, 9.519], [6.76, 6.55, 9.816], [7.37, 4.103, 11.947], [0.326, 8.301, 8.338], [7.897, 8.266, 11.603], [5.387, 7.601, 7.946], [7.51, 8.94, 6.88], [6.789, 10.474, 12.17], [4.06, 4.005, 13.973], [2.685, 3.723, 7.681], [7.8, 0.941, 7.47], [0.761, 2.656, 11.062], [9.202, 10.196, 5.324], [6.021, 1.33, 12.617], [0.176, 9.542, 5.656], [0.434, 5.751, 11.862], [9.549, 5.746, 5.576], [3.626, 2.395, 11.056], [9.611, 6.367, 11.097], [5.148, 8.707, 5.684], [6.307, 1.23, 8.118], [0.181, 9.492, 7.27], [2.538, 7.646, 10.462], [4.01, 3.949, 11.34], [9.551, 8.383, 9.381], [3.943, 6.993, 9.921], [7.303, 5.203, 9.06], [5.132, 10.328, 5.941], [7.662, 4.235, 10.318], [1.743, 5.409, 5.741], [5.978, 4.854, 8.182], [0.626, 4.2, 11.457], [0.517, 6.892, 7.548], [3.493, 2.054, 9.479], [3.88, 7.903, 13.02], [0.481, 6.482, 5.974], [0.49, 7.967, 5.188], [2.345, 2.781, 5.255], [3.814, 0.568, 5.395], [5.728, 8.856, 10.313], [1.69, 8.432, 9.286], [10.09, 1.852, 11.735], [2.765, 4.144, 6.111], [6.256, 7.944, 6.616], [6.071, 5.016, 12.463], [5.485, 8.3, 12.889], [8.501, 5.274, 7.852], [4.553, 1.373, 11.902], [6.557, 0.323, 5.278], [7.849, 10.387, 6.209], [6.452, 8.947, 11.756], [10.367, 8.891, 11.872], [1.267, 0.123, 5.083], [0.945, 2.447, 9.417], [5.297, 0.058, 7.566], [2.272, 2.344, 8.426], [1.971, 1.234, 7.296], [5.749, 4.013, 6.792], [7.004, 6.656, 5.997], [9.409, 7.968, 11.021], [10.065, 2.249, 23.482], [6.95, 8.995, 18.03], [5.062, 4.444, 19.06], [1.024, 5.789, 19.743], [9.224, 8.495, 16.469], [3.667, 3.998, 23.908], [2.225, 7.497, 22.386], [4.816, 5.746, 23.474], [3.275, 3.879, 18.457], [7.508, 7.576, 20.27], [3.904, 4.081, 16.327], [10.064, 5.748, 23.49], [6.065, 5.747, 21.889], [6.107, 0.496, 23.856], [0.65, 2.357, 19.648], [9.109, 4.153, 16.355], [8.916, 7.5, 23.917], [4.187, 2.074, 19.269], [8.919, 0.505, 23.916], [1.681, 0.534, 20.124], [8.917, 3.997, 23.912], [4.814, 9.244, 23.48], [0.88, 9.096, 19.646], [0.815, 9.242, 21.905], [9.685, 1.87, 18.348], [8.606, 3.757, 18.124], [2.046, 7.515, 20.3], [0.858, 4.0, 23.854], [9.608, 9.642, 18.866], [0.334, 0.371, 15.591], [7.35, 3.918, 20.24], [3.343, 9.245, 22.092], [10.304, 7.225, 19.152], [4.308, 9.828, 19.149], [6.178, 1.704, 16.131], [8.594, 2.25, 22.092], [0.859, 0.499, 23.855], [7.48, 7.499, 22.383], [4.371, 0.88, 16.659], [3.667, 7.497, 23.907], [10.066, 9.248, 23.492], [6.364, 5.833, 19.734], [8.594, 9.251, 22.105], [3.339, 5.747, 22.091], [9.496, 0.084, 16.932], [0.822, 2.248, 21.899], [1.922, 2.34, 18.092], [6.896, 0.528, 20.238], [0.813, 5.752, 21.903], [3.346, 2.246, 22.098], [6.108, 4.004, 23.855], [6.083, 2.317, 19.784], [3.668, 0.495, 23.911], [6.017, 9.123, 19.75], [2.164, 3.025, 15.042], [10.166, 4.214, 19.412], [7.796, 5.841, 18.23], [7.482, 0.5, 22.388], [1.855, 9.498, 17.955], [8.592, 5.75, 22.102], [6.107, 7.493, 23.851], [8.567, 7.858, 18.259], [7.478, 4.0, 22.383], [3.139, 0.586, 18.262], [4.814, 2.247, 23.487], [6.192, 3.697, 15.733], [6.068, 2.253, 21.904], [2.109, 3.919, 20.23], [0.858, 7.499, 23.864], [6.068, 9.243, 21.898], [2.229, 3.996, 22.382], [2.231, 0.496, 22.384], [6.932, 2.47, 17.975], [3.248, 8.466, 14.379], [10.168, 2.951, 14.308], [5.67, 1.275, 14.192], [3.82, 6.287, 12.839], [3.786, 7.629, 17.242], [0.488, 8.423, 14.256], [2.953, 0.686, 14.244], [2.276, 5.592, 18.206], [8.774, 0.575, 10.136], [7.932, 0.846, 16.014], [7.813, 5.911, 14.925], [5.426, 5.947, 16.052], [8.512, 4.458, 12.975], [5.254, 4.642, 16.033], [5.084, 7.268, 19.407], [3.269, 3.715, 15.076]]}, "structure_after_r2SCAN": {"cell_angstrom": [10.5, 10.5, 29.0], "elements": "Si O O O O O O Si O Si O O Si O Si Si O O O O O O O Si O Si Si Si O Si O O Si O Si O O O Si Si O O O O O O Si Si O O O O O O Si Si O O O O O Si Si O O O O Si O Si O Si Hf O O Hf O O Hf Hf Hf O O Hf O O Hf O O O O O O Hf Hf O O Hf O O O O O O O O Hf O O Hf O O Hf Hf O O Hf O O O O O O Hf O Hf O O O Hf O O O Hf Hf Hf Hf O O O O O Hf Hf O O Ba O O Ba Ba Ba O Ba O Ba O O B O B", "tags": "11101010101011101001100101010110001111101001011000011100110100110100000121111222111222112121221211121112111222122122121122212111121221212121222211111111111111111", "positions_angstrom": [[4.686, 4.822, 12.445], [3.07, 8.542, 11.741], [0.402, 6.129, 13.372], [4.388, 4.452, 5.969], [1.736, 6.418, 11.026], [7.135, 4.186, 5.902], [2.359, 2.166, 11.697], [8.097, 5.47, 6.277], [7.193, 2.501, 12.033], [2.338, 1.19, 5.713], [6.546, 1.369, 9.646], [5.652, 2.505, 7.346], [5.464, 7.447, 9.507], [6.763, 6.51, 9.813], [7.572, 4.069, 11.836], [0.326, 8.301, 8.338], [7.94, 8.098, 11.615], [5.387, 7.601, 7.946], [7.51, 8.94, 6.88], [6.999, 10.437, 12.004], [4.282, 3.918, 13.719], [2.685, 3.723, 7.681], [7.8, 0.941, 7.47], [0.906, 2.651, 11.083], [9.202, 10.196, 5.324], [6.229, 1.305, 12.42], [0.176, 9.542, 5.656], [0.48, 5.747, 11.83], [9.549, 5.746, 5.576], [3.79, 2.402, 10.942], [9.706, 6.335, 10.971], [5.148, 8.707, 5.684], [6.307, 1.23, 8.118], [0.181, 9.492, 7.27], [2.564, 7.639, 10.442], [4.225, 3.958, 11.132], [9.508, 8.362, 9.312], [3.964, 6.998, 9.894], [7.322, 5.192, 9.033], [5.132, 10.328, 5.941], [7.805, 4.198, 10.208], [1.743, 5.409, 5.741], [5.978, 4.854, 8.182], [0.748, 4.181, 11.518], [0.517, 6.892, 7.548], [3.539, 2.004, 9.398], [4.004, 7.878, 12.95], [0.481, 6.482, 5.974], [0.49, 7.967, 5.188], [2.345, 2.781, 5.255], [3.814, 0.568, 5.395], [5.808, 8.838, 10.268], [1.685, 8.428, 9.289], [10.284, 1.77, 11.735], [2.765, 4.144, 6.111], [6.256, 7.944, 6.616], [6.286, 4.995, 12.316], [5.567, 8.382, 12.842], [8.501, 5.274, 7.852], [4.733, 1.379, 11.768], [6.557, 0.323, 5.278], [7.849, 10.387, 6.209], [6.566, 8.916, 11.689], [10.377, 8.92, 11.714], [1.267, 0.123, 5.083], [0.985, 2.473, 9.43], [5.297, 0.058, 7.566], [2.272, 2.344, 8.426], [1.971, 1.234, 7.296], [5.749, 4.013, 6.792], [7.004, 6.656, 5.997], [9.431, 7.926, 10.942], [10.565, 2.409, 23.142], [7.521, 9.28, 17.722], [5.523, 4.585, 18.785], [1.516, 5.933, 19.402], [9.633, 8.624, 16.18], [4.168, 4.158, 23.569], [2.725, 7.657, 22.047], [5.316, 5.906, 23.135], [3.747, 4.0, 18.158], [8.008, 7.733, 19.937], [4.32, 4.104, 16.052], [10.564, 5.908, 23.15], [6.565, 5.907, 21.55], [6.607, 0.656, 23.516], [1.106, 2.504, 19.327], [9.5, 4.334, 16.099], [9.416, 7.66, 23.577], [4.652, 2.226, 18.988], [9.419, 0.665, 23.577], [2.161, 0.676, 19.808], [9.417, 4.157, 23.572], [5.314, 9.404, 23.14], [1.366, 9.228, 19.326], [1.315, 9.402, 21.565], [10.11, 2.009, 18.058], [9.047, 3.898, 17.86], [2.537, 7.65, 19.962], [1.358, 4.16, 23.515], [10.088, 9.763, 18.598], [0.698, 0.469, 15.416], [7.846, 4.07, 19.898], [3.843, 9.405, 21.753], [10.814, 7.356, 18.765], [4.804, 9.996, 18.902], [6.58, 1.812, 15.838], [9.095, 2.41, 21.753], [1.359, 0.659, 23.515], [7.981, 7.659, 22.043], [4.794, 0.982, 16.417], [4.167, 7.657, 23.568], [10.566, 9.408, 23.152], [6.818, 5.988, 19.403], [9.094, 9.411, 21.766], [3.839, 5.907, 21.752], [9.815, 0.205, 16.698], [1.322, 2.408, 21.56], [2.381, 2.473, 17.804], [7.412, 0.704, 19.912], [1.313, 5.912, 21.563], [3.846, 2.406, 21.758], [6.608, 4.164, 23.515], [6.55, 2.473, 19.463], [4.168, 0.655, 23.571], [6.533, 9.307, 19.414], [2.439, 3.069, 14.942], [10.65, 4.36, 19.09], [8.229, 5.997, 17.907], [7.982, 0.66, 22.049], [2.354, 9.621, 17.651], [9.093, 5.91, 21.762], [6.607, 7.653, 23.511], [9.044, 7.972, 17.974], [7.978, 4.16, 22.043], [3.599, 0.713, 18.023], [5.314, 2.407, 23.148], [6.575, 3.768, 15.336], [6.568, 2.413, 21.565], [2.586, 4.076, 19.91], [1.358, 7.659, 23.525], [6.568, 9.403, 21.558], [2.73, 4.156, 22.042], [2.731, 0.656, 22.044], [7.366, 2.615, 17.645], [3.398, 8.407, 14.326], [10.407, 2.883, 14.23], [5.929, 1.243, 13.996], [4.03, 6.268, 12.702], [4.193, 7.738, 16.904], [0.724, 8.564, 14.052], [3.246, 0.725, 14.165], [2.756, 5.715, 17.869], [8.918, 0.634, 10.05], [8.364, 1.035, 15.629], [8.227, 6.055, 14.63], [5.768, 6.005, 15.673], [8.752, 4.408, 12.809], [5.634, 4.699, 15.664], [5.614, 7.454, 19.018], [3.564, 3.716, 14.885]]}, "run_times": ["melt and quench of 2 cells with the learned potential PET-MAD, 64 runs (161 atoms): 2,412 to 5,776 s each on 4 vCPUs (AMD EPYC, Intel Xeon).", "r²SCAN relaxation, 127 runs (161 atoms): 145 to 1,361 s each on 16 vCPUs (AMD EPYC, Intel Xeon).", "HSE06 single point, 4 runs (161 atoms): 415 to 1,049 s each on 16 vCPUs (AMD EPYC, Intel Xeon)."]}